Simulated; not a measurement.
{"formula": "AlN", "space_group": "P6_3mc", "property": "a dopant's or impurity's charge states, levels and formation energy", "of": {"defect": "Ni on Al's site"}, "series": ["Guests on Al's site in AlN (P6_3mc)", "Ni on Al's site in different crystals"], "results": {"r²SCAN": {"method": {"name": "r²SCAN supercell at one k-point, searched from several starting structures in PBEsol, corrected for its size, and set against HSE06's band edges, with the energies of the states that are stable or nearly so from a larger supercell of 156 atoms", "program": "VASP 6.6.1 for the supercells and the alignment of the band edges, and our DFT code for the host's permittivities, gap in HSE06 and competing phases, with our own scripts for the search, the relaxations and the size correction", "known_error": "As it's run here, against 45 measured levels of 3d metals on a site (19 in Si or Ge), this method was 0.21 eV off on average, or 17% of the gap (101% at worst), and mostly too high, where guessing mid-gap is 24% off. Any that it didn't find in the gap (8) count as at its edge. That missed our pass mark, since it often mistook the change from one guest to another. As it's run here, 30 levels of 3d metals were 0.19 eV from measured ones on average, or 22% of their mean depth, and mostly too high. Any that it didn't find in the gap (1) count as at its edge. The tests of the method as it's run here weren't blind: the calculation, and our rules for which values count, were refined after results on those cases had been seen, though nothing was fitted to them. With earlier builds and no larger supercell, a blind test passed our mark on 28 levels of Ti to Cu, nearly all in tetrahedral semiconductors, whose depths were 0.18 eV from measured ones on average (21% of the mean depth), though both in gaps of over 3.5 eV were 0.8 eV too high. Formation energies were checked only for 8 interstitial 3d metals in Si, and were 0.43 eV (16%) from measured ones on average, and mostly too low.", "formation_energies": "They are VASP's, all lowered by 0.10 eV, which is our DFT code's difference from it on single points at a charge of −1, each with its own elements. That is because VASP's PAW files here are lighter."}, "values": {"host_band_gap_in_HSE06_eV": 5.6, "stable_charges": [2, 1, 0, -1, -2], "transition_levels": [{"charges": "+2/+1", "above_valence_band_eV": 0.08, "below_conduction_band_eV": 5.52}, {"charges": "+1/0", "above_valence_band_eV": 0.76, "below_conduction_band_eV": 4.84}, {"charges": "0/-1", "above_valence_band_eV": 2.65, "below_conduction_band_eV": 2.94}, {"charges": "-1/-2", "above_valence_band_eV": 4.78, "below_conduction_band_eV": 0.82}], "formation_energy_with_fermi_level_at_valence_band_top_eV": {"+3": 2.44, "+2": 1.92, "+1": 2.0, "0": 2.75, "-1": 5.41, "-2": 10.19, "-3": 16.2}, "formation_energy_with_fermi_level_in_mid_gap_eV": 2.61, "growth_for_these_energies": {"favours_the_defect": "most", "chemical_potentials_from_elements_at_0_K_eV": {"Ni": 0.0, "Al": -2.23}, "in_equilibrium_with": ["N₂ gas at 1000 K and 1 bar", "elemental Ni"]}, "unpaired_electrons": {"+2": 1, "+1": 2, "0": 3, "-1": 2, "-2": 1}, "capture_of_a_carrier": {"charge_before": 0, "captures": "electron", "zero_phonon_line_eV": 2.94, "relaxation_energy_eV": 0.63, "mean_phonon_energy_meV": 86, "huang_rhys_factor": 7.3, "classical_barrier_to_nonradiative_capture_eV": 2.15, "emission_peak_if_radiative_eV": 2.32, "emission_width_at_300_K_eV": 0.57}}, "bader_charges": {"method": "Bader's partition of r²SCAN's density in our DFT code, on VASP's structures and spins, in units of e. They are usually much smaller than formal charges.", "by_the_cell's_charge": {"+2": {"guest": 1.21, "atom_that_it_replaces": 2.5, "nearest_neighbours": [{"element": "N", "count": 4, "mean_charge": -1.89, "in_the_perfect_crystal": -2.5}]}, "+1": {"guest": 1.21, "atom_that_it_replaces": 2.5, "nearest_neighbours": [{"element": "N", "count": 4, "mean_charge": -2.04, "in_the_perfect_crystal": -2.5}]}, "0": {"guest": 1.19, "atom_that_it_replaces": 2.5, "nearest_neighbours": [{"element": "N", "count": 4, "mean_charge": -2.19, "in_the_perfect_crystal": -2.5}]}, "−1": {"guest": 1.02, "atom_that_it_replaces": 2.5, "nearest_neighbours": [{"element": "N", "count": 4, "mean_charge": -2.32, "in_the_perfect_crystal": -2.5}]}, "−2": {"guest": 0.54, "atom_that_it_replaces": 2.5, "nearest_neighbours": [{"element": "N", "count": 4, "mean_charge": -2.38, "in_the_perfect_crystal": -2.5}]}}}, "second_code": {"method": "Our DFT code repeated the stable states in r²SCAN as single points on VASP's structures and spins, with its own PAW files and its own energies of the elements. It then searched each for a lower electronic state, with the spin free and the atoms held. The structures, the band edges, any change in a larger supercell and any hydrogen-like estimate are taken from the first calculation, so those aren't checked.", "levels_above_valence_band": {"(+2/+1)": {"VASP_eV": 0.08, "dft_eV": 0.07, "difference_as_percent_of_the_gap": -0.3}, "(+1/0)": {"VASP_eV": 0.76, "dft_eV": 0.75, "difference_as_percent_of_the_gap": 0.0}, "(0/−1)": {"VASP_eV": 2.65, "dft_eV": 2.66, "difference_as_percent_of_the_gap": 0.0}, "(−1/−2)": {"VASP_eV": 4.78, "dft_eV": 4.82, "difference_as_percent_of_the_gap": 0.6}}, "formation_energy_from_the_elements_in_mid_gap": {"VASP_eV": 4.94, "dft_eV": 4.84, "difference_as_percent": -2.0}, "search_by_charge": {"+2": "It found no state more than 0.05 eV lower.", "+1": "It found no state more than 0.05 eV lower.", "0": "It found no state more than 0.05 eV lower.", "−1": "It found no state more than 0.05 eV lower.", "−2": "It found no state more than 0.05 eV lower."}}}, "HSE06": {"method": {"name": "HSE06 supercell at one k-point, with the atoms relaxed from where r²SCAN left them after a search in PBEsol, and corrected for its size, with r²SCAN's changes of energy in a larger supercell of 156 atoms", "program": "Our DFT code, after the semilocal runs in VASP 6.6.1, with our own scripts for the search, the relaxations and the size correction", "known_error": "As it's run here, against 45 measured levels of 3d metals on a site (19 in Si or Ge), this method was 0.18 eV off on average, or 16% of the gap (101% at worst), where guessing mid-gap is 24% off. Any that it didn't find in the gap (7) count as at its edge. That missed our pass mark, since it often mistook the change from one guest to another. As it's run here, 30 levels of 3d metals were 0.18 eV from measured ones on average, or 21% of their mean depth. Any that it didn't find in the gap (5) count as at its edge. The tests of the method as it's run here weren't blind: the calculation, and our rules for which values count, were refined after results on those cases had been seen, though nothing was fitted to them."}, "values": {"host_band_gap_eV": 5.6, "stable_charges": [1, 0, -1, -2], "transition_levels": [{"charges": "+1/0", "above_valence_band_eV": 0.22, "below_conduction_band_eV": 5.38}, {"charges": "0/-1", "above_valence_band_eV": 2.21, "below_conduction_band_eV": 3.39}, {"charges": "-1/-2", "above_valence_band_eV": 4.75, "below_conduction_band_eV": 0.85}], "capture_of_a_carrier": {"charge_before": 0, "captures": "electron", "zero_phonon_line_eV": 3.39, "relaxation_energy_eV": 0.7, "mean_phonon_energy_meV": 91, "huang_rhys_factor": 7.8, "classical_barrier_to_nonradiative_capture_eV": 2.55, "emission_peak_if_radiative_eV": 2.68, "emission_width_at_300_K_eV": 0.61}}}, "DD-RSH-CAM": {"method": {"name": "DD-RSH-CAM supercell at one k-point, with the atoms relaxed from where r²SCAN left them after a search in PBEsol, and corrected for its size, with r²SCAN's changes of energy in a larger supercell of 156 atoms", "program": "Our DFT code, after the semilocal runs in VASP 6.6.1, with our own scripts for the search, the relaxations and the size correction", "known_error": "As it's run here, against 42 measured levels of 3d metals on a site (19 in Si or Ge), this method was 0.23 eV off on average, or 19% of the gap (89% at worst), where guessing mid-gap is 24% off. Any that it didn't find in the gap (7) count as at its edge. That missed our pass mark, since it often mistook the change from one guest to another. It gave no value for 3 more. As it's run here, 27 levels of 3d metals were 0.44 eV from measured ones on average, or 51% of their mean depth. We count that as a miss. Any that it didn't find in the gap (7) count as at its edge. It gave no value for 3 more, which may be the harder ones. The tests of the method as it's run here weren't blind: the calculation, and our rules for which values count, were refined after results on those cases had been seen, though nothing was fitted to them."}, "values": {"host_band_gap_eV": 6.4, "stable_charges": [1, 0, -1], "transition_levels": [{"charges": "+1/0", "above_valence_band_eV": 0.47, "below_conduction_band_eV": 5.92}, {"charges": "0/-1", "above_valence_band_eV": 2.35, "below_conduction_band_eV": 4.05}], "capture_of_a_carrier": {"charge_before": 0, "captures": "electron", "zero_phonon_line_eV": 4.05, "relaxation_energy_eV": 0.84, "mean_phonon_energy_meV": 90, "huang_rhys_factor": 9.3, "classical_barrier_to_nonradiative_capture_eV": 3.08, "emission_peak_if_radiative_eV": 3.21, "emission_width_at_300_K_eV": 0.67}}}}, "agreement": "The functionals r²SCAN, HSE06 and DD-RSH-CAM agree that this defect can turn positive (a donor level) or negative (an acceptor level), but not on its charges: in r²SCAN it is stable at a charge of +2, +1, 0, −1 and −2; in HSE06 at +1, 0, −1 and −2; in DD-RSH-CAM at +1, 0 and −1. A level counts here however deep it is, and needn't dope the crystal. Of the levels that can be compared, (+1/0) differs most: r²SCAN, HSE06 and DD-RSH-CAM put it 14%, 4% and 7% of the way up their gaps, and differ by 10% of the gap. These results aren't independent: the hybrids start from r²SCAN's structures and spins, or from each other's, and try no other charge, and r²SCAN takes HSE06's band edges.", "formation_energy_from_the_elements_in_mid_gap": {"about": "The guest comes from its element at 0 K, and any atom that it replaces returns to its own, so no compound limits their chemical potentials. The Fermi level is in the middle of HSE06's gap, and each method has its own lowest charge there. The elements have r²SCAN's structures and magnetic orders in each method, but for weak moments and moves worth under 0.05 eV, and any change that r²SCAN found in a larger supercell is added in each. Unless it's noted otherwise, the r²SCAN and rev-vdW-DF2 values are VASP's, shifted by our DFT code's difference from it on single points in r²SCAN. The HSE06 value comes from the same code and supercells as its levels, with no dispersion forces. The rev-vdW-DF2 value comes from single points in VASP on r²SCAN's structures and spins, at each charge within 0.5 eV of the lowest in r²SCAN. HSE06's and rev-vdW-DF2's formation energies haven't been checked against measurements. The charge in mid-gap is −1 in r²SCAN, −1 in HSE06, 0 in rev-vdW-DF2. HSE06's value rests on elemental Ni, and a hybrid is poorly suited to a magnetic metal.", "r²SCAN": {"program": "VASP, shifted towards our DFT code", "charge": -1, "energy_eV": 4.84}, "HSE06": {"program": "our DFT code", "charge": -1, "energy_eV": 3.99, "by_charge_with_fermi_level_at_valence_band_top_eV": {"+1": 4.36, "0": 4.58, "−1": 6.79, "−2": 11.54}}, "rev-vdW-DF2": {"program": "VASP, shifted towards our DFT code", "charge": 0, "energy_eV": 5.28}, "agreement": {"on_the_sign": "they agree", "spread_eV": 1.29, "spread_as_percent_of_the_mean_size": 27}}, "explaining_quantities": {"about": "These are for the first supercell, and the charges that came out stable, except those whose energy is only an estimate. Each functional relaxes from the last one's structure, and stops once it's predicted to gain under 8 meV more (16 in r²SCAN, after its first step), so distances may be a few hundredths of an Å off its own minimum, or still the last one's. One k-point can split bonds that should be equal, by as much as 6% for a soft centre in a narrow gap, and so a splitting of that size doesn't show a real distortion. A guest's move off its site may be false too. Orbitals are Kohn–Sham ones at the supercell's one k-point, which misses the band edges, and count from that functional's own valence-band top with no correction for the cell's charge, so they aren't transition levels. The nearest atoms needn't all be bonded.", "host_band_edges_on_r²SCAN's_structure_with_the_mean_potentials_aligned": {"r²SCAN": {"valence_band_top_eV": 0.0, "conduction_band_bottom_eV": 4.91}, "HSE06": {"valence_band_top_eV": -0.65, "conduction_band_bottom_eV": 4.95}}, "host_static_permittivity_in_r²SCAN_principal_values": [7.8, 7.8, 9.2], "r²SCAN": {"moments_and_shares": "within VASP's atomic spheres", "nearest_atoms_of_the_replaced_atom_Å": {"N": [1.89, 1.89, 1.89, 1.9]}, "by_charge": {"+2": {"no_atom_moved_in_this_functional": true, "nearest_atoms_Å": {"N": [1.85, 1.85, 1.85, 1.86]}, "guest_off_its_site_Å": 0.03, "largest_move_of_a_host_atom_Å": 0.07, "the_cell's_moment_μB": 1, "moment_on_the_guest_μB": 0.7, "highest_filled_orbital": {"eV": -0.19, "percent_on_the_guest": 33}, "lowest_empty_orbital": {"eV": 0.26, "percent_on_the_guest": 42}}, "+1": {"no_atom_moved_in_this_functional": true, "nearest_atoms_Å": {"N": [1.88, 1.89, 1.89, 1.9]}, "guest_off_its_site_Å": 0.03, "largest_move_of_a_host_atom_Å": 0.05, "the_cell's_moment_μB": 2, "moment_on_the_guest_μB": 1.3, "highest_filled_orbital": {"eV": 0.07, "percent_on_the_guest": 32}, "lowest_empty_orbital": {"eV": 0.42, "percent_on_the_guest": 38}}, "0": {"no_atom_moved_in_this_functional": true, "nearest_atoms_Å": {"N": [1.93, 1.93, 1.93, 1.94]}, "guest_off_its_site_Å": 0.01, "largest_move_of_a_host_atom_Å": 0.05, "the_cell's_moment_μB": 3, "moment_on_the_guest_μB": 1.79, "highest_filled_orbital": {"eV": 0.32, "percent_on_the_guest": 31}, "lowest_empty_orbital": {"eV": 1.97, "percent_on_the_guest": 73}}, "-1": {"nearest_atoms_Å": {"N": [2.0, 2.01, 2.01, 2.03]}, "guest_off_its_site_Å": 0.05, "largest_move_of_a_host_atom_Å": 0.16, "the_cell's_moment_μB": 2, "moment_on_the_guest_μB": 1.56, "highest_filled_orbital": {"eV": 1.73, "percent_on_the_guest": 72}, "lowest_empty_orbital": {"eV": 3.26, "percent_on_the_guest": 86}}, "-2": {"nearest_atoms_Å": {"N": [2.0, 2.01, 2.03, 2.32]}, "guest_off_its_site_Å": 0.3, "largest_move_of_a_host_atom_Å": 0.2, "the_cell's_moment_μB": 1, "moment_on_the_guest_μB": 0.94, "highest_filled_orbital": {"eV": 3.39, "percent_on_the_guest": 86}, "lowest_empty_orbital": {"eV": 4.55, "percent_on_the_guest": 90}}}}, "HSE06": {"moments_and_shares": "Hirshfeld's and Voronoi's, in our DFT code", "nearest_atoms_of_the_replaced_atom_Å": {"N": [1.89, 1.89, 1.89, 1.9]}, "by_charge": {"+1": {"nearest_atoms_Å": {"N": [1.89, 1.89, 1.89, 1.91]}, "guest_off_its_site_Å": 0.02, "largest_move_of_a_host_atom_Å": 0.06, "the_cell's_moment_μB": 2, "moment_on_the_guest_μB": 1.64, "highest_filled_orbital": {"eV": -0.19, "percent_on_the_guest": 9}, "lowest_empty_orbital": {"eV": 0.97, "percent_on_the_guest": 18}}, "0": {"nearest_atoms_Å": {"N": [1.93, 1.93, 1.93, 1.94]}, "guest_off_its_site_Å": 0.0, "largest_move_of_a_host_atom_Å": 0.05, "the_cell's_moment_μB": 3, "moment_on_the_guest_μB": 1.97, "highest_filled_orbital": {"eV": 0.09, "percent_on_the_guest": 9}, "lowest_empty_orbital": {"eV": 3.16, "percent_on_the_guest": 60}}, "-1": {"nearest_atoms_Å": {"N": [2.01, 2.01, 2.01, 2.03]}, "guest_off_its_site_Å": 0.04, "largest_move_of_a_host_atom_Å": 0.16, "the_cell's_moment_μB": 2, "moment_on_the_guest_μB": 1.68, "highest_filled_orbital": {"eV": 1.07, "percent_on_the_guest": 42}, "lowest_empty_orbital": {"eV": 4.84, "percent_on_the_guest": 73}}, "-2": {"nearest_atoms_Å": {"N": [2.01, 2.02, 2.04, 2.32]}, "guest_off_its_site_Å": 0.28, "largest_move_of_a_host_atom_Å": 0.21, "the_cell's_moment_μB": 1, "moment_on_the_guest_μB": 0.95, "highest_filled_orbital": {"eV": 3.01, "percent_on_the_guest": 71}, "lowest_empty_orbital": {"eV": 6.55, "percent_on_the_guest": 40}}}}, "DD-RSH-CAM": {"moments_and_shares": "Hirshfeld's and Voronoi's, in our DFT code", "nearest_atoms_of_the_replaced_atom_Å": {"N": [1.89, 1.89, 1.89, 1.9]}, "by_charge": {"+1": {"nearest_atoms_Å": {"N": [1.88, 1.88, 1.89, 2.08]}, "guest_off_its_site_Å": 0.09, "largest_move_of_a_host_atom_Å": 0.08, "the_cell's_moment_μB": 2, "moment_on_the_guest_μB": 2.19, "highest_filled_orbital": {"eV": -0.24, "percent_on_the_guest": 0}, "lowest_empty_orbital": {"eV": 1.94, "percent_on_the_guest": 8}}, "0": {"nearest_atoms_Å": {"N": [1.92, 1.92, 1.93, 1.94]}, "guest_off_its_site_Å": 0.01, "largest_move_of_a_host_atom_Å": 0.04, "the_cell's_moment_μB": 3, "moment_on_the_guest_μB": 2.3, "highest_filled_orbital": {"eV": -0.07, "percent_on_the_guest": 2}, "lowest_empty_orbital": {"eV": 4.99, "percent_on_the_guest": 66}}, "-1": {"nearest_atoms_Å": {"N": [2.03, 2.03, 2.03, 2.05]}, "guest_off_its_site_Å": 0.03, "largest_move_of_a_host_atom_Å": 0.17, "the_cell's_moment_μB": 2, "moment_on_the_guest_μB": 1.84, "highest_filled_orbital": {"eV": 0.49, "percent_on_the_guest": 21}, "lowest_empty_orbital": {"eV": 7.43, "percent_on_the_guest": 2}}}}}, "structure": {"host": {"relaxed_in": "r²SCAN", "relaxed_by": "our DFT code", "cell": {"a": 3.107, "c": 4.979}, "sites": [["Al", "2b", "1/3", "2/3", 0], ["N", "2b", "1/3", "2/3", 0.3816]], "starting_structure": "a measured one from the Crystallography Open Database"}, "defect_in_r²SCAN": {"supercell_vectors_Å": [[7.768, 2.691, -4.979], [-1.554, 8.072, -4.979], [7.768, 2.691, 4.979]], "the_16_nearest_atoms_from_the_guest_by_charge_Å": {"+2": [["N", 1.53, -0.88, -0.54], ["N", -1.55, -0.84, -0.55], ["N", -0.05, 1.77, -0.56], ["N", 0.0, 0.0, 1.85], ["Al", 1.53, -0.88, -2.5], ["N", -0.02, 0.01, -3.08], ["Al", -1.56, -0.87, -2.52], ["Al", -0.03, 1.79, -2.52], ["Al", 1.59, -0.92, 2.49], ["Al", -1.61, -0.9, 2.49], ["Al", -0.02, 1.85, 2.49], ["Al", -1.55, -2.71, 0.04], ["Al", 1.57, 2.7, 0.04], ["Al", 1.53, -2.73, 0.04], ["Al", 3.13, 0.04, 0.04], ["Al", -1.63, 2.71, 0.04]], "+1": [["N", 0.0, 0.0, 1.88], ["N", 1.57, -0.91, -0.53], ["N", 0.0, 1.82, -0.54], ["N", -1.57, -0.91, -0.54], ["Al", 1.54, -0.89, -2.48], ["Al", 0.0, 1.78, -2.48], ["Al", -1.55, -0.89, -2.48], ["N", 0.0, 0.0, -3.06], ["Al", -1.58, -0.91, 2.49], ["Al", 0.0, 1.83, 2.49], ["Al", 1.58, -0.92, 2.5], ["Al", 1.58, 2.7, 0.04], ["Al", 3.13, 0.02, 0.04], ["Al", -1.59, 2.7, 0.04], ["Al", 1.54, -2.72, 0.04], ["Al", -3.13, 0.02, 0.04]], "0": [["N", -1.59, -0.92, -0.61], ["N", 1.59, -0.92, -0.61], ["N", 0.0, 1.83, -0.61], ["N", 0.0, 0.0, 1.94], ["Al", 0.0, 1.8, 2.48], ["Al", -1.56, -0.9, 2.48], ["Al", 1.56, -0.9, 2.48], ["Al", 1.55, -0.89, -2.51], ["Al", 0.0, 1.79, -2.51], ["Al", -1.55, -0.89, -2.51], ["N", 0.0, 0.0, -3.1], ["Al", 1.56, 2.69, 0.0], ["Al", 3.11, 0.01, 0.0], ["Al", -1.56, 2.69, 0.0], ["Al", -1.55, -2.7, 0.0], ["Al", 1.55, -2.7, 0.0]], "-1": [["N", 1.65, -0.95, -0.61], ["N", -1.69, -0.92, -0.59], ["N", -0.05, 1.92, -0.59], ["N", -0.04, 0.02, 2.03], ["Al", 1.53, -0.89, -2.46], ["N", -0.03, 0.02, -3.05], ["Al", -1.6, -0.87, -2.45], ["Al", -0.04, 1.82, -2.45], ["Al", 1.51, -0.87, 2.51], ["Al", 1.53, -2.68, 0.02], ["Al", 3.09, 0.01, 0.02], ["Al", -0.04, 1.8, 2.51], ["Al", -1.58, -0.87, 2.51], ["Al", 1.51, 2.71, 0.02], ["Al", -1.59, -2.66, 0.02], ["Al", -1.59, 2.72, 0.02]], "-2": [["N", -0.28, 1.83, -0.75], ["N", 1.45, -1.16, -0.75], ["N", -0.24, -0.15, 2.01], ["N", -1.91, -1.1, -0.72], ["Al", 1.29, 2.49, -0.08], ["Al", 2.81, -0.14, -0.08], ["Al", -0.24, 1.63, 2.39], ["Al", 1.31, -1.04, 2.4], ["Al", -0.26, 1.65, -2.58], ["Al", 1.31, -1.06, -2.58], ["Al", -1.81, 2.55, -0.09], ["Al", 1.31, -2.84, -0.09], ["Al", -1.79, -1.04, 2.39], ["N", -0.24, -0.15, -3.19], ["Al", -1.79, -1.04, -2.54], ["Al", -1.79, -2.8, -0.1]]}}}, "notes": {"on all the methods": ["Charges from +3 to −3 were calculated, in a supercell of 64 atoms whose images lie 9.6 Å apart. There, at one mean-value k-point, away from Γ, VASP relaxed 75 defect structures with PBEsol, and then, with r²SCAN, the best at each charge that the defect held. A relaxation stops, often at its first step in the second functional, once it is predicted to gain under 4 meV more in the first or 8 meV in the second (16 after its first step), and that gain is counted. One that runs out of steps may have up to 50 meV left. The size correction (after Kumagai and Oba) uses a static permittivity of 7.8 to 9.2 by axis. Of the structures in PBEsol, 32 began from random distortions, at charges of +2, +1, 0, −1, −2 and −3. Where PBEsol left other forms near the best there, the lowest few were relaxed in r²SCAN too. Last, six in PBEsol began from the best structure of a nearby charge. That stage found no clearly lower state that is counted.", "Only the nearest neighbours are listed, so longer bonds may be left out.", "Every value leaves out spin–orbit coupling, which in r²SCAN hardly changes the host's gap.", "The host was relaxed with its symmetry kept. On a coarser k-mesh that both codes took, VASP's gap with the supercell's PAW files differs from our DFT code's in HSE06 by −0.013 eV (−0.2%), and in DD-RSH-CAM by −0.056 eV (−0.9%). The conduction-band bottom is set by our DFT code's gap, so depths below it from VASP's cells would change by as much against VASP's own.", "DD-RSH-CAM's share of exact exchange comes from the electronic permittivity in r²SCAN, and wasn't made self-consistent. Fitted to the screening in the random-phase approximation on r²SCAN's bands, its inverse range is 1.43 Å⁻¹.", "The search can still miss a lower structure. In 91 settled defects of a random sample, twelve further random starting structures at each charge that they held lowered the least energy at some Fermi level by over 0.1 eV in 11, in r²SCAN's first supercell. The median of those falls was 0.4 eV (17% of the gap), and the largest 1.9 eV. Counting unstable charges too, 27 of 424 states fell by over 0.1 eV. This record's values include no such further random structures.", "To scale any error here, 0.1 eV is 1.8% of this crystal's gap in HSE06. The tests and other runs of ours that the methods' notes cite mostly used earlier builds of the programs."], "on r²SCAN": ["Aligned by the mean electrostatic potential, HSE06's valence-band top lies 0.65 eV below r²SCAN's, and its conduction-band bottom 0.04 eV above r²SCAN's, whose gap is 4.91 eV with the supercell's settings. Unless it is said below, a deep level stays put while those edges move, so its depth changes by that edge's shift.", "With r²SCAN, VASP also relaxed the states that are stable or nearly so in a larger supercell, of 156 atoms whose images lie 12.3 Å apart, and corrected them likewise. That changed their energies by +0.05 eV at +2, +0.01 eV at +1, +0.01 eV at 0, 0.00 eV at −1 and −0.03 eV at −2. The results include those changes, while the structures and the relaxation that follows a capture are the first cell's. Any other charge takes the change of the nearest one that was repeated. Counting from the valence-band top, the first cell alone gave (+2/+1) at 0.12 eV; (+1/0) at 0.75 eV; (0/−1) at 2.67 eV; (−1/−2) at 4.81 eV.", "At a charge of −1, with two unpaired electrons and 85% of the atoms' spin on one Ni, it has 4 N at 2.00 to 2.03 Å, where Al had 4 N at 1.89 Å. At a charge of −2, with one unpaired electron and 92% of the atoms' spin on one Ni, it has 4 N at 2.00 to 2.32 Å, where Al had 4 N at 1.89 Å, and lies 0.3 Å off the site. At a charge of 0, with three unpaired electrons and 69% of the atoms' spin on one Ni, it has 4 N at 1.93 Å, where Al had 4 N at 1.89 Å. At a charge of +1, with two unpaired electrons and 66% of the atoms' spin on one Ni, it has 4 N at 1.89 Å, where Al had 4 N at 1.89 Å. At a charge of +2, with one unpaired electron and 67% of the atoms' spin on one Ni, it has 4 N at 1.85 Å, where Al had 4 N at 1.89 Å.", "At a charge of 0 the defect can capture an electron from the conduction-band bottom, which frees 2.94 eV. The atoms then move, by 0.9 amu^½ Å in mass-weighted distance, and give 0.63 eV to phonons, so the emission peaks at 2.32 eV. Of that relaxation, 0.24 eV is the correction for the cell's size, mostly for the ions' polarisation beyond it. The motion and its forces are only those within the cell. By the forces that set off that motion, the phonons' mean energy is 86 meV, and so the Huang–Rhys factor is 7.3. That makes the band 0.55 eV wide at half its height in the cold, and 0.57 eV at 300 K. The two states' parabolas cross 2.1 eV up, which is the classical barrier to capture without light. Any error in HSE06's gap passes into these energies. Stiff modes rule the phonons' mean energy, so the Huang–Rhys factor is a lower bound. This isn't the light of a transition within Ni's own d or f shells, which wasn't calculated. In our tests of an earlier version of this method in GaN, emission peaks were 0.15 to 0.9 eV too low, or 4 to 26% of its gap.", "Where Ni has a partly filled d or f shell, its levels are less sure, since r²SCAN misplaces such a shell. That near the valence-band top, and at so high a charge, (+2/+1) may not lie in the gap at all, given the error of the correction for the cell's size.", "N₂ is taken as no richer than at 1000 K and 1 bar, and all else is at 0 K. With the Fermi level less than 0.50 eV below the conduction-band bottom its energy is below zero, so it would form until it had pushed the Fermi level back.", "At a charge of +3, where it isn't stable, the last carriers may be the band's own, which only so small a cell holds near the defect. The size correction reaches 2.5 eV in the first supercell, so the energy at a charge of +3 and −3 is less sure. The level (+2/+1) lies inside r²SCAN's own valence band, and would leave the gap if it moved with that edge to HSE06's. HSE06 often makes so wide a gap too narrow, by a few tenths of an eV or, in the widest, by over 2 eV, so levels may lie further from one edge or both than is given, and one just inside the true gap may be missed. The edges' error also passes into the formation energies of charged states, and of those with a shallow or localised carrier.", "The chemical potentials rest on energies at 0 K in r²SCAN, by our DFT code, of the elements, the host and any competing phases, each relaxed within its symmetry and searched for lower magnetic states in small cells. Those phases were picked from lists of known and predicted crystals by earlier calculations and learned potentials' estimates, so one may have been missed. Unmeasured cells that seem to be only the host with a little of the guest weren't counted."], "on HSE06": ["Our DFT code then relaxed the perfect cell and eight of the defect's structures in HSE06, on the same lattice. The perfect cell's atoms hardly moved. The valence-band top and the gap of 5.60 eV are HSE06's by our DFT code for the crystal's own cell, whose atoms were relaxed likewise, but on a k-mesh and with its symmetry kept. That hardly changed the gap.", "At each structure's end our DFT code searched for a lower electronic state, with the net spin free. The atoms were held in that search, so it can miss a state that is lower only once they have moved. For the states that count it found none more than 0.03 eV lower.", "With r²SCAN, VASP also relaxed the states that are stable or nearly so in a larger supercell, of 156 atoms whose images lie 12.3 Å apart, and corrected them likewise. That changed their energies by +0.05 eV at +2, +0.01 eV at +1, +0.01 eV at 0, 0.00 eV at −1 and −0.03 eV at −2. HSE06 wasn't run in that cell, and its energies at those charges are given the same changes. Any other charge takes the change of the nearest one that was repeated.", "As the Fermi level rises through the gap, the defect's charge goes from +1 to 0, then −1, then −2. (+1/0) lies 0.22 eV above the valence-band top and 5.38 eV below the conduction-band bottom. (0/−1) lies 2.21 eV above the valence-band top and 3.39 eV below the conduction-band bottom. (−1/−2) lies 4.75 eV above the valence-band top and 0.85 eV below the conduction-band bottom.", "Counting from the valence-band top, the study from r²SCAN's energies, in the same gap, has (+2/+1) at 0.08 eV; (+1/0) at 0.76 eV; (0/−1) at 2.65 eV; (−1/−2) at 4.78 eV.", "At a charge of −1, with two unpaired electrons and 84% of the atoms' spin on one Ni, it has 4 N at 2.01 Å, where Al had 4 N at 1.89 Å. At a charge of 0, with three unpaired electrons and 65% of the atoms' spin on one Ni, it has 4 N at 1.93 Å, where Al had 4 N at 1.89 Å. At a charge of −2, with one unpaired electron and 90% of the atoms' spin on one Ni, it has 4 N at 2.01 to 2.32 Å, where Al had 4 N at 1.89 Å, and lies 0.3 Å off the site. At a charge of +1, with two unpaired electrons and 63% of the atoms' spin on one Ni, it has 4 N at 1.90 Å, where Al had 4 N at 1.89 Å.", "The defect's own relaxation in HSE06 gained 0.07 eV at +3, 0.02 eV at +2, 0.02 eV at +1, 0.00 eV at 0, 0.00 eV at −1, 0.02 eV at −2 and 0.03 eV at −3.", "At a charge of 0 the defect can capture an electron from the conduction-band bottom, which frees 3.39 eV. The atoms then move, by 0.8 amu^½ Å in mass-weighted distance, and give 0.70 eV to phonons, so the emission peaks at 2.68 eV. Of that relaxation, 0.26 eV is the correction for the cell's size, mostly for the ions' polarisation beyond it. The motion and its forces are only those within the cell. By the forces that set off that motion, the phonons' mean energy is 91 meV, and so the Huang–Rhys factor is 7.8. That makes the band 0.59 eV wide at half its height in the cold, and 0.61 eV at 300 K. The two states' parabolas cross 2.6 eV up, which is the classical barrier to capture without light. Any error in HSE06's gap passes into these energies. Stiff modes rule the phonons' mean energy, so the Huang–Rhys factor is a lower bound. This isn't the light of a transition within Ni's own d or f shells, which wasn't calculated. This hybrid's light, as it's calculated here, wasn't checked against measurement.", "Where Ni has a partly filled d or f shell, its levels are less sure, since its starting structures and spins come from semilocal functionals, and a hybrid too can misplace such a shell.", "HSE06 often makes so wide a gap too narrow, by a few tenths of an eV or, in the widest, by over 2 eV, so levels may lie further from one edge or both than is given, and one just inside the true gap may be missed."], "on DD-RSH-CAM": ["Our DFT code then relaxed the perfect cell and eight of the defect's structures in DD-RSH-CAM, on the same lattice. The perfect cell's atoms hardly moved. The valence-band top and the gap of 6.40 eV are DD-RSH-CAM's by our DFT code for the crystal's own cell, whose atoms were relaxed likewise, but on a k-mesh and with its symmetry kept. That hardly changed the gap. DD-RSH-CAM's share of exact exchange falls from 100% at short range to 24% at long range, which is the inverse of the crystal's electronic permittivity, and is half way between at 0.3 Å.", "At each structure's end our DFT code searched for a lower electronic state, with the net spin free. The atoms were held in that search, so it can miss a state that is lower only once they have moved. At a charge of +3 the state that counts is that search's, with opposed moments and no net spin, and lies 1.69 eV below the state with no net spin from which the search began, which is part of its gain on relaxing. At a charge of −3 the state that counts is that search's, with opposed moments and no net spin, and lies 0.40 eV below the state with no net spin from which the search began, which is part of its gain on relaxing.", "With r²SCAN, VASP also relaxed the states that are stable or nearly so in a larger supercell, of 156 atoms whose images lie 12.3 Å apart, and corrected them likewise. That changed their energies by +0.05 eV at +2, +0.01 eV at +1, +0.01 eV at 0, 0.00 eV at −1 and −0.03 eV at −2. DD-RSH-CAM wasn't run in that cell, and its energies at those charges are given the same changes. Any other charge takes the change of the nearest one that was repeated.", "As the Fermi level rises through the gap, the defect's charge goes from +1 to 0, then −1. (+1/0) lies 0.47 eV above the valence-band top and 5.92 eV below the conduction-band bottom. (0/−1) lies 2.35 eV above the valence-band top and 4.05 eV below the conduction-band bottom.", "Counting from the valence-band top, the study from r²SCAN's energies, in HSE06's gap of 5.6 eV, has (+2/+1) at 0.08 eV; (+1/0) at 0.76 eV; (0/−1) at 2.65 eV; (−1/−2) at 4.78 eV. That puts (+2/+1) 5.52 eV, (+1/0) 4.84 eV, (0/−1) 2.94 eV and (−1/−2) 0.82 eV below HSE06's conduction-band bottom.", "At a charge of −1, with two unpaired electrons and 92% of the atoms' spin on one Ni, it has 4 N at 2.03 Å, where Al had 4 N at 1.89 Å. At a charge of 0, with three unpaired electrons and 76% of the atoms' spin on one Ni, it has 4 N at 1.93 Å, where Al had 4 N at 1.89 Å. At a charge of +1, with two unpaired electrons and 65% of the atoms' spin on one Ni, it has 4 N at 1.88 to 2.08 Å, where Al had 4 N at 1.89 Å.", "The defect's own relaxation in DD-RSH-CAM gained 1.83 eV at +3, 0.23 eV at +2, 0.19 eV at +1, 0.02 eV at 0, 0.02 eV at −1, 0.05 eV at −2 and 0.53 eV at −3.", "At a charge of 0 the defect can capture an electron from the conduction-band bottom, which frees 4.05 eV. The atoms then move, by 0.9 amu^½ Å in mass-weighted distance, and give 0.84 eV to phonons, so the emission peaks at 3.21 eV. Of that relaxation, 0.27 eV is the correction for the cell's size, mostly for the ions' polarisation beyond it. The motion and its forces are only those within the cell. By the forces that set off that motion, the phonons' mean energy is 90 meV, and so the Huang–Rhys factor is 9.3. That makes the band 0.65 eV wide at half its height in the cold, and 0.67 eV at 300 K. The two states' parabolas cross 3.1 eV up, which is the classical barrier to capture without light. Any error in DD-RSH-CAM's gap passes into these energies. Stiff modes rule the phonons' mean energy, so the Huang–Rhys factor is a lower bound. This isn't the light of a transition within Ni's own d or f shells, which wasn't calculated. This hybrid's light, as it's calculated here, wasn't checked against measurement.", "Where Ni has a partly filled d or f shell, its levels are less sure, since its starting structures and spins come from semilocal functionals, and a hybrid too can misplace such a shell.", "The search can miss holes that are trapped on separate anions, and the hybrid was given a further start for them only where its notes say so, on one choice of atoms. So a state with several holes may lie lower than any here, by some tenths of an eV or more, which would move or add levels on the valence band's side."]}, "run_times": ["HSE06 single point, with a search for lower states, in our DFT code (64 atoms): 76 s on 8 vCPUs (AMD EPYC).", "HSE06 relaxation, with a search for lower states, in our DFT code, 4 runs (64 atoms): 37 to 821 s each on 8 vCPUs (AMD EPYC, Intel Xeon).", "HSE06 band edges of the host in our DFT code, 2 runs (4 atoms): 5 to 7 s each on 16 vCPUs (AMD EPYC, Intel Xeon).", "HSE06 relaxation of the host's own cell in our DFT code (4 atoms): 16 s on 8 vCPUs (Intel Xeon).", "HSE06 relaxation, with a search for lower states, in our DFT code, 5 runs (64 atoms): 13 to 23 s each on one H200.", "DD-RSH-CAM single point, with a search for lower states, in our DFT code (64 atoms): 127 s on 8 vCPUs (AMD EPYC).", "DD-RSH-CAM relaxation, with a search for lower states, in our DFT code, 5 runs (64 atoms): 60 to 1,452 s each on 8 vCPUs (AMD EPYC, Intel Xeon).", "DD-RSH-CAM band edges of the host in our DFT code (4 atoms): 6 s on 16 vCPUs (AMD EPYC).", "DD-RSH-CAM relaxation of the host's own cell in our DFT code (4 atoms): 20 s on 8 vCPUs (Intel Xeon).", "DD-RSH-CAM relaxation, with a search for lower states, in our DFT code, 4 runs (64 atoms): 30 to 51 s each on one H200.", "HSE06 single point, with a search for lower states, in our DFT code (64 atoms): 14 s on one H200.", "DD-RSH-CAM single point, with a search for lower states, in our DFT code (64 atoms): 49 s on one H200.", "HSE06 single point of a reference in our DFT code, 2 runs (1 atoms): 12 to 205 s each on 8 vCPUs (AMD EPYC, Intel Xeon).", "r²SCAN single point, with a search for lower states, in our DFT code, 6 runs (64 atoms): 32 to 73 s each on 8 vCPUs (AMD EPYC, Intel Xeon).", "r²SCAN single point of a reference in our DFT code, 2 runs (1 atoms): 3 to 12 s each on 8 vCPUs (AMD EPYC, Intel Xeon)."]}